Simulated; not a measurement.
{"formula": "CsZn2ScBr8", "space_group": "R-3", "property": "orbital make-up of the electronic states", "method": {"name": "r²SCAN+rVV10, with Löwdin's projections of the states", "program": "our DFT code", "known_error": "In our tests on 61 crystals, our DFT code and VASP agreed within 0.05 eV on a centre and 1 point on a share nine times in ten, but another choice of orbitals often changes a share by 10 to 60% of itself, and typically moves a centre by 0.1 eV, or by 0.3 for an early metal's d and 0.7 for a metal's p."}, "notes": ["Our DFT code projects the states on free atoms' orbitals, made orthogonal by Löwdin's method, and our own script averages over energy, so counts and shares are approximate.", "A shell's centre is the mean energy of the middle 80% of its filled states, over all its element's atoms, and its marks are the means around their 10% and 90% points. Its count includes its share of the bonds, so a formally empty shell has one too.", "In our tests against measurement (in arXiv:1505.05245 and arXiv:2007.11150), r²SCAN put the d states of Zn and Cd 1.6 to 3.2 eV too high.", "Energies are from the valence-band top, and states are counted down to −17 eV. A shell may have gaps between its marks, so its centre is a mean and needn't be a level. Weight in a distant band can pull a mark far out, and the centre too.", "The shares of the highest filled and the lowest empty state are means over any states that are degenerate with them. Those within 0.3 eV can differ, since a flatter band nearby can outweigh that state.", "The rest of the states lies in shells that aren't named, such as most elements' outer s, or in no orbital, as between the atoms. Most metals' empty p shells aren't projected on, so their neighbours' counts and shares take in part of that weight.", "The empty d shell of Cs isn't projected on, so the other atoms' shares take in part of that weight.", "The d shell of Sc is wide enough to take in part of the neighbours' states, so its weight in the filled states can be too high.", "These states are calculated without spin–orbit coupling, which would split Br 4p and Cs 5p.", "The remaining notes are on the crystal's structure and ground state.", "The gap of a halide in r²SCAN+rVV10 is typically 25 to 35% too narrow, by our tests."], "caution": "The crystal's structure or ground state is in some doubt; see the notes after the results.", "structure": {"cell": {"a": 6.629, "c": 28.671}, "sites": [["Cs", "3a", 0, 0, 0], ["Zn", "6c", 0, 0, 0.2482], ["Sc", "3b", 0, 0, 0.5], ["Br", "6c", 0, 0, 0.3293], ["Br", "18f", -0.0006, 0.3477, 0.22]], "relaxed_in": "r²SCAN+rVV10", "starting_structure": "a calculated one from the Alexandria database"}, "values": {"filled_shells": {"Cs 5p": {"electrons_per_atom": 6.0, "centre_eV": -6.72, "lower_mark_eV": -6.8, "upper_mark_eV": -6.6}, "Zn 3d": {"electrons_per_atom": 10.0, "centre_eV": -5.88, "lower_mark_eV": -6.0, "upper_mark_eV": -5.3}, "Sc 3d": {"electrons_per_atom": 1.5, "centre_eV": null, "lower_mark_eV": null, "upper_mark_eV": -1.3}, "Br 4p": {"electrons_per_atom": 5.5, "centre_eV": -1.85, "lower_mark_eV": -3.9, "upper_mark_eV": -0.5}}, "shares_within_0.3_eV_of_the_valence_band_top_percent": {"Br 4p": 97, "Zn 3d": 1, "the rest": 2}, "shares_within_0.3_eV_of_the_conduction_band_bottom_percent": {"Sc 3d": 84, "Br 4p": 8, "the rest": 7}, "shares_of_the_highest_filled_state_percent": {"Br 4p": 98, "Zn 3d": 1, "the rest": 1}, "shares_of_the_lowest_empty_state_percent": {"Sc 3d": 82, "Br 4p": 7, "the rest": 11}}, "ground_state": {"method": "r²SCAN+rVV10", "program": "our DFT code", "energy_above_hull_meV_per_atom": 39, "magnetic_order": "none"}, "notes_on_the_results": {"notes": ["Part of Sc 3d lies far down, among the s bands, which pull its lower mark down to −9.9 eV, and can pull its centre too, which comes out at −2.77 eV, so neither is given as a value.", "The highest energy at which Cs 5p holds most of the states is −6.63 eV, and the next band begins 0.55 eV above that.", "The remaining notes are on the crystal's structure and ground state.", "The crystal's relaxation moved far from the starting structure."]}, "run_times": {"this_property": ["Our DFT code, r²SCAN+rVV10 single point with density of states (12 atoms, 5×5×5 k-mesh, 10×10×10 k-mesh for the density of states): 41 s on 16 vCPUs (Intel Xeon)."]}}